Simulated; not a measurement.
{"formula": "Hf2NiRu", "space_group": "P4/mmm", "property": "orbital make-up of the electronic states", "method": {"name": "r²SCAN, with Löwdin's projections of the states", "program": "our DFT code", "known_error": "In our tests on 61 crystals, our DFT code and VASP agreed within 0.05 eV on a centre and 1 point on a share nine times in ten, but another choice of orbitals often changes a share by 10 to 60% of itself, and typically moves a centre by 0.1 eV, or by 0.3 for an early metal's d and 0.7 for a metal's p."}, "notes": ["Our DFT code projects the states on free atoms' orbitals, made orthogonal by Löwdin's method, and our own script averages over energy, so counts and shares are approximate.", "A shell's centre is the mean energy of the middle 80% of its filled states, over all its element's atoms, and its marks are the means around their 10% and 90% points. Its count includes its share of the bonds, so a formally empty shell has one too.", "Energies are from the Fermi level, and states are counted down to −12 eV, or −17 for Hf 5d. A shell may have gaps between its marks, so its centre is a mean and needn't be a level. Weight in a distant band can pull a mark far out, and the centre too.", "Densities of states are of both spins, and are converged to about 5%, except beside narrow peaks and in dips. Those at the Fermi level are averaged over about 0.1 eV, so beside a steep edge they take in its tail.", "The rest of the states lies in shells that aren't named, such as most elements' outer s, or in no orbital, as between the atoms. Most metals' empty p shells aren't projected on, so their neighbours' counts and shares take in part of that weight.", "These states are calculated without spin–orbit coupling, which would split Hf 5d."], "caution": "The crystal's structure or ground state is in some doubt; see the notes after the results.", "structure": {"cell": {"a": 3.208, "c": 6.376}, "sites": [["Hf", "2g", 0, 0, 0.2453], ["Ni", "1c", 0.5, 0.5, 0], ["Ru", "1d", 0.5, 0.5, 0.5]], "relaxed_in": "r²SCAN", "starting_structure": "a calculated one from the Alexandria database"}, "values": {"filled_shells": {"Hf 5d": {"electrons_per_atom": 3.0, "centre_eV": -2.88, "lower_mark_eV": -4.7, "upper_mark_eV": -0.6}, "Ni 3d": {"electrons_per_atom": 8.8, "centre_eV": -2.52, "lower_mark_eV": -3.7, "upper_mark_eV": -1.3}, "Ru 4d": {"electrons_per_atom": 7.4, "centre_eV": -2.95, "lower_mark_eV": -4.5, "upper_mark_eV": -1.6}}, "states_at_the_fermi_level_per_eV_per_atom": 0.56, "mean_states_per_eV_per_atom_in_ranges_from_the_fermi_level": {"−1.5 to 0 eV": 0.52, "−0.3 to 0 eV": 0.58, "0 to 0.3 eV": 0.56, "0 to 1.5 eV": 0.81}, "shares_at_the_fermi_level_percent": {"Hf 5d": 48, "Ni 3d": 27, "Ru 4d": 9, "the rest": 16}, "states_at_the_fermi_level_per_eV_per_atom_of_its_element": {"Hf 5d": 0.54, "Ni 3d": 0.61, "Ru 4d": 0.2}}, "ground_state": {"method": "r²SCAN", "program": "our DFT code", "energy_above_hull_meV_per_atom": 84, "magnetic_order": "antiferromagnetic", "kind_of_order_is_decided_in_this_method": false}, "notes_on_the_results": {"notes": ["Within 1.5 eV of the Fermi level the density of states, per eV and atom and averaged over about 0.1 eV, is highest (1.16) at +0.75 eV. Within 1.5 eV of the Fermi level it is lowest (0.28) at −1.05 eV.", "The remaining notes are on the crystal's structure and ground state.", "The magnetic order is undecided, since the lowest states are too close to rank with confidence. Only some starts reach its moments, and DFT often gives such a metal moments that the real one lacks, so this one's may not be real."]}, "run_times": {"this_property": ["Our DFT code, r²SCAN single point with density of states, 2 runs (8 atoms, 8×8×8 k-mesh, 15×15×15 k-mesh for the density of states, spin-polarised): 31 to 38 s each on 16 vCPUs (AMD EPYC)."]}}